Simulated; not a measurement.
{"formula": "AgZn2Te3", "space_group": "Cc", "property": "Bader charges", "method": {"name": "r²SCAN+rVV10, with Bader's analysis of the density", "program": "our DFT code", "known_error": "In our tests on over 100 crystals, our DFT code's and VASP's mean charges of an element differed by 0.01 e in the median, and by about 0.3 e at most, in perchlorates, where our DFT code's match a calculation with all the electrons."}, "notes": ["Sites are numbered by element in the order of the structure's list, and are given only where an element's atoms differ by 0.05 e or more.", "A Bader charge is not an oxidation state: in a salt it's usually smaller, and in an alloy it also counts how the atoms share the space.", "Our own script averages the atoms' charges, and gives any maximum of the density on a bond between two like atoms of a non-metal or metalloid to those atoms.", "Electrons between the atoms, as in an electride, count as an atom's unless the density has a maximum there.", "The values leave out spin–orbit coupling."], "structure": {"cell": {"a": 7.536, "b": 13.097, "c": 7.398, "beta": 108.9}, "sites": [["Ag", "4a", 0, 0.0826, 0], ["Zn", "4a", 0.0002, 0.2526, 0.5048], ["Zn", "4a", 0.4982, 0.0833, 0.5038], ["Te", "4a", 0.1161, 0.4182, 0.378], ["Te", "4a", 0.1325, 0.0898, 0.3879], ["Te", "4a", 0.1316, 0.2556, 0.8804]], "relaxed_in": "r²SCAN+rVV10", "starting_structure": "a calculated one from the Alexandria database"}, "values": {"mean_charges_e": {"Ag": 0.13, "Zn": 0.56, "Te": -0.42}, "charges_of_unlike_sites_e": {"Te1": -0.46, "Te2": -0.34, "Te3": -0.45}, "mean_basin_volumes_Å3": {"Ag": 24.2, "Zn": 16.9, "Te": 38.2}}, "ground_state": {"method": "r²SCAN+rVV10", "program": "our DFT code", "energy_above_hull_meV_per_atom": 79, "magnetic_order": "none"}, "run_times": {"this_property": ["Our DFT code, r²SCAN+rVV10 single point with Bader charges (12 atoms, 288 k-points): 41 s on 16 vCPUs (AMD EPYC)."]}}